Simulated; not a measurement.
{"formula": "Ba6AgAu2P", "space_group": "R3", "property": "plasma frequency and Fermi velocity", "method": {"name": "r²SCAN", "program": "The DFT code and BoltzTraP2 26.3.1", "known_error": "In our tests on 28 metals, its plasma frequencies missed the measured ones by 13% in the median and were mostly too high, most of all in the magnets Fe and FeSn, at 1.7 and 2.6 times the measured."}, "notes": ["BoltzTraP2 interpolated the bands from 4790 irreducible k-points. The sums over the Fermi surface are at 300 K, without spin–orbit coupling. The plasma frequency is Drude's, unscreened. All electrons are taken to have one mean free path λ, which isn't calculated. Correlations that make electrons heavier are left out.", "These are the figures of the magnetic order that is given, and can change much with that order."], "caution": "The crystal's structure or ground state is in some doubt; see the notes after the results.", "values": {"plasma_frequency_eV": 0.98, "rms_fermi_velocity_1e5_m_per_s": 1.9, "resistivity_times_mean_free_path_1e-16_ohm_m2": 103, "lowest_plasma_frequency_eV": 0.87, "highest_plasma_frequency_eV": 1.18, "resistivity_times_mean_free_path_along_best_axis_1e-16_ohm_m2": 73.5, "resistivity_times_mean_free_path_along_worst_axis_1e-16_ohm_m2": 129, "spin_polarisation_of_current_percent": 28}, "structure": {"cell": {"a": 8.174, "c": 23.171}, "sites": [["Ba", "9b", 0.0016, 0.345, 0], ["Ba", "9b", 0.0076, 0.6999, 0.1719], ["Ag", "3a", 0, 0, 0.7592], ["Au", "3a", 0, 0, 0.0752], ["Au", "3a", 0, 0, 0.583], ["P", "3a", 0, 0, 0.2602]], "relaxed_in": "r²SCAN", "starting_structure": "a calculated one from the Alexandria database"}, "ground_state": {"method": "r²SCAN", "program": "dft", "energy_above_hull_meV_per_atom": null, "magnetic_order": "ferrimagnetic", "kind_of_order_is_decided_in_this_method": false}, "notes_on_the_results": {"notes": ["The plasma frequency is 0.87 eV in the ab plane and 1.18 along c, with a root mean square of 0.98.", "The resistivity times λ is 129 × 10⁻¹⁶ Ω m² in the ab plane and 73.5 along c, with a harmonic mean of 103.", "The mean plasma frequency is 0.79 eV for the spin of the positive moments and 0.59 eV for the spin of the negative moments, which add in squares. In these sums the two spins have 0.28 and 0.18 states per eV and atom, with root-mean-square velocities of 1.95 and 1.81 × 10⁵ m/s. With one relaxation time, the current's spin polarisation is 28%, in favour of the spin of the positive moments.", "The remaining notes are on the crystal's structure and ground state.", "The magnetic order is undecided, since the lowest states are too close to rank with confidence. The spin density's absolute value adds up to 1.05 μB per formula unit, and the moments within atomic spheres, without their signs, to 0.07. Before it's relaxed, this state lies 1.6 meV per atom below the one without spin, and 1.6 on a finer k-mesh. DFT often gives a metal weak moments that the real one lacks, so this one's may not be real.", "The lowest antiferromagnetic state lies 0.8 meV per atom above this one, with the full k-points and before either is relaxed.", "A further run with spin–orbit coupling ended with markedly other moments than the ground state's, which may or may not be the coupling's doing.", "The energy above the hull has no value, since the competing phases weren't searched for spins that no one atom holds, which could lower them too. The crystal's state without spin lies at least 67 meV per atom above the hull, by our list of measured and predicted phases in the same method, and perhaps much more."]}, "run_times": {"this_property": ["r²SCAN single point with band energies, 2 runs (10 atoms, 6×6×6 k-mesh, spin-polarised): 6.1 min (bands at 35 k-points) and 6.7 min (bands at 78 k-points) on 4 vCPUs (Intel Xeon).", "r²SCAN single point with band energies, 13 runs (10 atoms, 6×6×6 k-mesh, spin-polarised): from 1.8 min (bands at 320 k-points) to 10 min (bands at 604 k-points) on 16 vCPUs (Intel Xeon), summing to 67 min.", "BoltzTraP2, band interpolation and Boltzmann transport, 5 runs (10 atoms, 10 bands): from 4 s (35 irreducible k-points) to 27 s (1,948 irreducible k-points) on 4 vCPUs, summing to 45 s.", "BoltzTraP2, band interpolation and Boltzmann transport (10 atoms, 10 bands, 4,790 irreducible k-points): 81 s on 32 vCPUs (AMD EPYC).", "Together these used 19 vCPU-hours."]}}